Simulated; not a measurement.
{"formula": "Na2S", "space_group": "Fm-3m", "property": "lattice thermal conductivity", "of": {"temperature_K": 600}, "method": {"name": "the phonons' Boltzmann equation with three-phonon, four-phonon and isotope scattering, and wave-like tunnelling between branches, on forces from r²SCAN", "program": "The DFT code, phono3py 4.13 and FourPhonon 1.3, with our own scripts for the force constants", "known_error": "In our tests near 300 K, some in PBEsol, crystals that were too anharmonic for this method or had imaginary modes came out at 0.3 to 4 times the measured value."}, "notes": ["Wavevectors q are in the reciprocal axes of the conventional cell.", "The remaining notes are on the crystal's structure and ground state.", "The gap in r²SCAN is typically 20 to 30% too narrow, by our tests."], "caution": "Some of these results are doubtful; see the notes after them.", "structure": {"cell": {"a": 6.509}, "sites": [["Na", "8c", 0.25, 0.25, 0.25], ["S", "4a", 0, 0, 0]], "relaxed_in": "r²SCAN", "starting_structure": "a measured one from the Crystallography Open Database"}, "values": {"conductivity_W_per_m_K": null}, "ground_state": {"method": "r²SCAN", "program": "dft", "energy_above_hull_meV_per_atom": 0, "magnetic_order": "none"}, "notes_on_the_results": {"notes": ["The conductivity isn't settled, since in displacements as large as thermal motion's at 600 K the cubic forces are 36.6% of the harmonic ones, and we trust force constants of the lattice at rest only up to 30%. Its phonons' widths are on average 6.2% of their frequencies. The fitted force constants give no imaginary phonon.", "The solution itself came to 3.12 W/(m K), as a mean over directions. That and the figures below may be far off, and count as no values. In our tests, crystals that were too anharmonic mostly came out at 0.4 to 0.9 times their measured conductivities, but CuI at 4 times. The force constants were fitted to the forces in 70 randomly displaced supercells, with Born charges found by perturbation theory with r²SCAN.", "The heat capacity is 1.77 MJ/(m³ K). In displacements as large as classical thermal motion's, the cubic forces are 37% of the harmonic ones. The strongest bonds set that figure, which says little of a loosely held atom. Over all the modes, most of which carry little heat, the phonons' widths are on average 6.2% of their frequencies, and would be 3.7% without four-phonon scattering. Four-phonon collisions make 25% of the scattering of those that carry the heat.", "Half of the heat is carried by phonons below 88 cm⁻¹, and nine tenths below 177, in a spectrum that reaches 295. Half is carried by free paths of over 7.5 nm, in modes that hold 3.2% of the heat capacity. Half is carried by phonons that are faster than 3.1 km/s, and half by those that live longer than 2.2 ps. These medians follow whichever modes still carry the heat, so more scattering can raise them.", "By frequency, in steps of 20 cm⁻¹ from zero, the shares of the heat are 11, 12, 13, 9, 11, 12, 8, 7, 8 and 6%, with 3% above 200. By branch, counted from the lowest at each wavevector, the first 6 carry 18, 36, 28, 6, 6 and 4%, and the other 3 together 2%.", "These are the 8 modes with the largest shares of the heat on this mesh of 4,913 wavevectors, each with its number of equivalent wavevectors, its frequency, speed and lifetime, and their joint share: branch 1 at q = (1/17, 1/17, 1/17), ×8, 17 cm⁻¹, 3.2 km/s, 67 ps, 4.3%; branch 2 at q = (1/17, 1/17, 1/17), ×8, 17 cm⁻¹, 3.2 km/s, 67 ps, 4.3%; branch 2 at q = (2/17, 2/17, 0), ×12, 28 cm⁻¹, 3.3 km/s, 41 ps, 3.1%; branch 3 at q = (2/17, 0, 0), ×6, 33 cm⁻¹, 5.5 km/s, 20 ps, 2.6%; branch 3 at q = (1/17, 1/17, 1/17), ×8, 28 cm⁻¹, 5.4 km/s, 12 ps, 2.1%; branch 2 at q = (3/17, 3/17, 1/17), ×24, 43 cm⁻¹, 3.1 km/s, 17 ps, 2.0%; branch 3 at q = (3/17, 1/17, 1/17), ×24, 55 cm⁻¹, 5.3 km/s, 4.7 ps, 1.8%; branch 2 at q = (3/17, 1/17, 1/17), ×24, 32 cm⁻¹, 3.2 km/s, 9.6 ps, 1.3%. The modes nearest Γ also stand for the longer waves that the mesh misses, so their shares, and those of the lowest frequencies, depend on the mesh. The four-phonon rates are sampled at random, so the lifetime and share of a mode that is scattered mostly that way can be far off.", "It would be 47% higher without four-phonon scattering, the same with one isotope of each element, and 1% lower by relaxation times, which treat every collision as resisting the flow. Tunnelling between modes gives 7% of it, or 0.23 W/(m K), which is left out of the shares of the heat above. Our own correction for the longest sound waves, which phono3py's mesh samples poorly, gives 7% of the conductivity. In grains of 100 nm, whose walls scatter every phonon, it is 2.57 W/(m K), or 82% as much. That includes 0.23 W/(m K) of tunnelling, which was calculated again with the walls' scattering added to the modes' widths. Of the heat in those grains, tunnelling aside, half is carried below 104 cm⁻¹ and nine tenths below 180, and the lowest three branches carry 78%. Tunnelling isn't calculated again for the mean values without four-phonon scattering and with one isotope of each element, but is held at 0.23 W/(m K).", "By the fitted force constants, the lowest optical mode at Γ is 193 cm⁻¹, with 100% of its kinetic energy on Na; and the lowest mode of the waves that double the cell, at L, is 101 cm⁻¹, moving the atoms mostly across the wavevector, with 52% of its kinetic energy on Na and 48% on S. A mode can be low because its atoms are heavy, so these shares needn't show which atom is held most loosely.", "At 600 K its phonons are strongly damped. Heat then also shifts their frequencies, which is left out, and can change the value by a third or more.", "A separate calculation of its harmonic spectrum, by frozen waves, found no imaginary mode at its own wavevectors.", "The remaining notes are on the crystal's structure and ground state.", "Learned potentials relaxed some other structures of this formula and put them higher, and DFT didn't calculate them, so one may still be lower."]}, "run_times": {"this_property": ["Drawing of randomly displaced supercells: 1 s on 4 vCPUs (AMD EPYC).", "r²SCAN single point, 68 runs: from 7 s (24 atoms, 2×2×2 k-mesh) to 20 s (30 atoms, 12 k-points) on 4 vCPUs (AMD EPYC), summing to 13 min.", "r²SCAN single point, 6 runs (30 atoms): from 6 s (16 k-points) to 11 s (3×3×3 k-mesh) on 16 vCPUs (AMD EPYC), summing to 50 s.", "r²SCAN DFPT permittivity and Born charges with their ground state (3 atoms, 5×5×5 k-mesh, further k-points of its own for the field's response): 9 s on 4 vCPUs (AMD EPYC).", "phono3py and FourPhonon, phonon Boltzmann transport with three-phonon scattering and randomly sampled four-phonon processes, after a fit of force constants to given forces (3 atoms, 4,913 three-phonon q-points): 85 s on 16 vCPUs (AMD EPYC).", "Together these used 89 vCPU-minutes."]}}